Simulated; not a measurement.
{"formula": "Mg14CuSn", "space_group": "P-6m2", "property": "optical response and colour of a metal", "method": {"name": "r²SCAN", "program": "dft", "known_error": "In our tests on 21 metals, its reflectance near 633 nm missed the measured one by 4 percentage points in the median, but by 19 to 28 in copper, TiN and AuAl₂, and in an earlier test by 38 in VN."}, "notes": ["The spectrum is that of independent particles, without local fields or spin–orbit coupling. The free electrons' damping isn't calculated, but taken as 0.1 eV. The transitions between bands are smeared by 0.1 eV, and their lifetimes, which would smooth peaks and dips, are left out.", "A reflectance is a flat surface's at normal incidence, and the colour is that of its mirror reflection in daylight. They and ε are means over polarisations. The film is free-standing and has that mean ε, and the sunlight is AM1.5G. The sphere is far smaller than the wavelength, and a value for a range is a mean over photon energy.", "The lowest plasmon is taken as the first energy at which ε₁ rises through zero with an ε₂ under 2, or under 5 if that zero is sharp. The strongest peak of energy loss can lie far higher. Over 8 eV ε₁ often grazes zero, so the plasmon can be many eV wide, and another zero could have counted. Its energy hasn't been tested against measurement."], "caution": "The crystal's structure or ground state is in some doubt; see the notes after the results.", "values": {"unscreened_plasma_energy_of_free_electrons_eV": 5.28, "least_unscreened_plasma_energy_over_polarisations_eV": 5.11, "polarisation_of_plasmon_and_onset": "none, as they are those of the mean ε", "lowest_plasmon_eV": 11.47, "interband_onset_eV": null, "reflectance_percent": {"450 nm": 86, "550 nm": 87, "633 nm": 87, "650 nm": 87}, "permittivity_at_633_nm": {"ε1": -32, "ε2": 16}, "interband_ε2": {"0.5 eV": 152, "0.75 eV": 111, "1 eV": 70, "1.25 eV": 54, "1.5 eV": 35, "2 eV": 14, "3 eV": 4.3, "5 eV": 0.9}, "plasmonic_quality_−ε1/ε2_at_633_nm": 2.1, "colour_CIELAB": {"L*": 95, "a*": 0, "b*": 0, "C*": 0}, "sunlight_absorbed_by_an_opaque_piece_percent": 15, "daylight_through_a_10_nm_film_percent": 20, "width_of_hyperbolic_range_eV": 0.0, "absorption_of_a_small_sphere_in_water_um2_per_um3": {"400 to 700 nm": 6.2, "700 to 1350 nm": 1.6}, "mean_interband_ε2_from_800_to_2500_nm": 80}, "structure": {"cell": {"a": 6.266, "c": 10.124}, "sites": [["Mg", "2g", 0, 0, 0.2511], ["Mg", "3j", 0.8353, 0.1647, 0], ["Mg", "3k", 0.8329, 0.1671, 0.5], ["Mg", "6n", 0.4975, 0.5025, 0.2395], ["Cu", "1c", "1/3", "2/3", 0], ["Sn", "1d", "1/3", "2/3", 0.5]], "relaxed_in": "r²SCAN", "starting_structure": "a calculated one from the Alexandria database"}, "ground_state": {"method": "r²SCAN", "program": "dft", "energy_above_hull_meV_per_atom": 69, "magnetic_order": "none"}, "notes_on_the_results": {"notes": ["The free electrons' plasma energy is 5.28 eV (5.1 across c and 5.6 along c). With the transitions between bands, the lowest plasmon lies at 11.47 eV, where the mean ε₁ rises through zero and ε₂, with the free electrons' part, is 0.13.", "The mean ε₂ of the transitions between bands is already over 1 at 0.3 eV, the lowest energy that is looked at, so no onset is given. A clear window, in which it stays under 1 just above the plasmon, is looked for only where the plasmon lies under 5 eV.", "The absorption of a small sphere of it in water has no strong, clear peak between 0.5 and 5 eV, but rises to 275 μm² per μm³ by 5 eV. The sphere's plasmon needs ε₁ near −3.5 and a small ε₂.", "The remaining notes are on the crystal's structure and ground state.", "Learned potentials relaxed some other structures of this formula and put them higher, and DFT didn't calculate them, so one may still be lower."]}, "run_times": {"this_property": ["r²SCAN single point with independent-particle optics (16 atoms, 245 k-points, 191 bands, k·p interpolation between the k-points): 2.1 min on 4 vCPUs (AMD EPYC)."]}}